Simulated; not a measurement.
{"formula": "C4H8Cd3N6O10S2", "space_group": "P2_1/c", "property": "electric field gradients and quadrupole couplings", "method": {"name": "r²SCAN+rVV10", "program": "dft", "known_error": "In our tests on 74 crystals, 83 quadrupole couplings of various elements lay typically 10% from the measured ones, and within 25% four times in five, though small ones can be far off."}, "notes": ["The gradients are for atoms at rest. Vzz is the tensor's principal value of largest size. A coupling is the size of eQVzz/h, for the isotope's tabulated quadrupole moment Q (Stone, IAEA, INDC(NDS)-0833, 2021). A site's number counts its element's sites in the structure's order.", "Our tests had no ²H, and no ¹⁴N in a molecule. Where water or a CH₃, NH₃ or NH₄ group turns, a measured coupling is an average, and can be far smaller.", "The remaining notes are on the crystal's structure and ground state.", "The gap in r²SCAN+rVV10 is typically 20 to 30% too narrow, by our tests."], "caution": "Some of these results are doubtful; see the notes after them.", "structure": {"cell": {"a": 9.725, "b": 6.344, "c": 12.956, "beta": 110.2}, "sites": [["Cd", "2a", 0, 0, 0], ["Cd", "4e", 0.3541, 0.2513, 0.6986], ["C", "4e", 0.1705, 0.2023, 0.8523], ["C", "4e", 0.3892, 0.2475, 0.9587], ["O", "4e", 0.0791, 0.693, 0.9371], ["O", "4e", 0.1615, 0.5597, 0.6758], ["O", "4e", 0.2505, 0.5891, 0.1572], ["O", "4e", 0.284, 0.7315, 0.339], ["O", "4e", 0.4189, 0.6196, 0.7298], ["N", "4e", 0.1686, 0.1826, 0.953], ["N", "4e", 0.3058, 0.2435, 0.8519], ["N", "4e", 0.31, 0.2113, 0.0219], ["H", "4e", 0.0749, 0.1841, 0.7793], ["H", "4e", 0.1327, 0.6202, 1.0055], ["H", "4e", 0.1513, 0.7169, 0.9008], ["H", "4e", 0.5062, 0.2257, 0.4909], ["S", "4e", 0.2766, 0.7198, 0.7272]], "relaxed_in": "r²SCAN+rVV10", "starting_structure": "a measured one from the Crystallography Open Database"}, "values": {"sites": {"Cd1": {"Vzz_1e21_V_per_m2": -11.0, "asymmetry": 0.49}, "Cd2": {"Vzz_1e21_V_per_m2": -18.3, "asymmetry": 0.24}, "C1": {"Vzz_1e21_V_per_m2": -2.16, "asymmetry": 0.67}, "C2": {"Vzz_1e21_V_per_m2": -2.15, "asymmetry": 0.59}, "O1": {"Vzz_1e21_V_per_m2": -12.9, "asymmetry": 0.82, "isotope": "17O", "quadrupole_coupling_size_MHz": 8.01, "highest_NQR_line_MHz": 2.18}, "O2": {"Vzz_1e21_V_per_m2": 14.0, "asymmetry": 0.07, "isotope": "17O", "quadrupole_coupling_size_MHz": 8.66, "highest_NQR_line_MHz": 2.6}, "O3": {"Vzz_1e21_V_per_m2": 13.8, "asymmetry": 0.21, "isotope": "17O", "quadrupole_coupling_size_MHz": 8.53, "highest_NQR_line_MHz": 2.54}, "O4": {"Vzz_1e21_V_per_m2": 13.2, "asymmetry": 0.15, "isotope": "17O", "quadrupole_coupling_size_MHz": 8.17, "highest_NQR_line_MHz": 2.44}, "O5": {"Vzz_1e21_V_per_m2": 13.8, "asymmetry": 0.4, "isotope": "17O", "quadrupole_coupling_size_MHz": 8.55, "highest_NQR_line_MHz": 2.49}, "N1": {"Vzz_1e21_V_per_m2": 6.88, "asymmetry": 0.85, "Vzz_axis": "at 55° to its shortest bond (to C)", "isotope": "14N", "quadrupole_coupling_size_MHz": 3.4, "highest_NQR_line_MHz": 3.27}, "N2": {"Vzz_1e21_V_per_m2": -4.34, "asymmetry": 0.72, "Vzz_axis": "at 51° to its shortest bond (to C)", "isotope": "14N", "quadrupole_coupling_size_MHz": 2.15, "highest_NQR_line_MHz": 1.99}, "N3": {"Vzz_1e21_V_per_m2": 6.5, "asymmetry": 0.62, "Vzz_axis": "at 54° to its shortest bond (to C)", "isotope": "14N", "quadrupole_coupling_size_MHz": 3.21, "highest_NQR_line_MHz": 2.91}, "H1": {"Vzz_1e21_V_per_m2": 2.85, "asymmetry": 0.08, "isotope": "2H", "quadrupole_coupling_size_MHz": 0.197, "highest_NQR_line_MHz": 0.152}, "H2": {"Vzz_1e21_V_per_m2": 3.73, "asymmetry": 0.11, "isotope": "2H", "quadrupole_coupling_size_MHz": 0.258, "highest_NQR_line_MHz": 0.201}, "H3": {"Vzz_1e21_V_per_m2": 3.39, "asymmetry": 0.12, "isotope": "2H", "quadrupole_coupling_size_MHz": 0.235, "highest_NQR_line_MHz": 0.183}, "H4": {"Vzz_1e21_V_per_m2": 2.82, "asymmetry": 0.07, "isotope": "2H", "quadrupole_coupling_size_MHz": 0.195, "highest_NQR_line_MHz": 0.15}, "S": {"Vzz_1e21_V_per_m2": -2.03, "asymmetry": 0.82, "isotope": "33S", "quadrupole_coupling_size_MHz": 3.41, "highest_NQR_line_MHz": 1.89}}}, "ground_state": {"method": "r²SCAN+rVV10", "program": "dft", "energy_above_hull_meV_per_atom": 163, "magnetic_order": "none"}, "notes_on_the_results": {"notes": ["By Löwdin's projections, N1's p orbital along the axis of Vzz holds 1.03 electrons, and the two across it 1.43 each on average; N2's p orbital along the axis of Vzz holds 1.55 electrons, and the two across it 1.24 each on average; N3's p orbital along the axis of Vzz holds 1.04 electrons, and the two across it 1.44 each on average. These counts move charge from anions to cations, so they compare only between sites with like neighbours, and to about 0.03 electron. In our tests such counts followed large changes of a gradient, but not always those of about 10%.", "Where the asymmetry is near 1, Vzz's sign and axis say little."]}, "run_times": {"this_property": ["r²SCAN+rVV10 single point with electric field gradients (66 atoms, 50 k-points): 30 s on 16 vCPUs (AMD EPYC).", "r²SCAN+rVV10 single point (66 atoms, 50 k-points): 40 s on 16 vCPUs (AMD EPYC).", "Together these used 19 vCPU-minutes."]}}